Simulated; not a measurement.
{"formula": "SrPd2Sb", "space_group": "Pnma", "property": "plasma frequency and Fermi velocity", "method": {"name": "r²SCAN", "program": "The DFT code and BoltzTraP2 26.3.1", "known_error": "In our tests on 28 metals, its plasma frequencies missed the measured ones by 13% in the median and were mostly too high, most of all in the magnets Fe and FeSn, at 1.7 and 2.6 times the measured."}, "notes": ["BoltzTraP2 interpolated the bands from 686 irreducible k-points. The sums over the Fermi surface are at 300 K, without spin–orbit coupling. The plasma frequency is Drude's, unscreened. All electrons are taken to have one mean free path λ, which isn't calculated. Correlations that make electrons heavier are left out."], "caution": "The crystal's structure or ground state is in some doubt; see the notes after the results.", "structure": {"cell": {"a": 7.846, "b": 7.137, "c": 6.443}, "sites": [["Sr", "4c", 0.0189, 0.25, 0.1588], ["Pd", "8d", 0.1681, 0.0532, 0.5758], ["Sb", "4c", 0.3669, 0.25, 0.838]], "relaxed_in": "r²SCAN", "starting_structure": "a calculated one from the Alexandria database"}, "values": {"plasma_frequency_eV": 2.53, "rms_fermi_velocity_1e5_m_per_s": 4.09, "resistivity_times_mean_free_path_1e-16_ohm_m2": 34.1, "lowest_plasma_frequency_eV": 2.07, "highest_plasma_frequency_eV": 3.12, "resistivity_times_mean_free_path_along_best_axis_1e-16_ohm_m2": 24.6, "resistivity_times_mean_free_path_along_worst_axis_1e-16_ohm_m2": 47.1}, "ground_state": {"method": "r²SCAN", "program": "dft", "energy_above_hull_meV_per_atom": 13, "magnetic_order": "none"}, "notes_on_the_results": {"notes": ["The plasma frequency is 3.12 eV along b, 2.26 along a and 2.07 along c, with a root mean square of 2.53. On their own k-mesh, these sums have 0.33 states per eV and atom at the Fermi level.", "The resistivity times λ is 24.6 × 10⁻¹⁶ Ω m² along b, 38.2 along a and 47.1 along c, with a harmonic mean of 34.1.", "The remaining notes are on the crystal's structure and ground state.", "The crystal lies 13 meV per atom above another structure of this formula, one built by analogy with a form of SrPd₂Ge, in space group Pna2_1."]}, "run_times": {"this_property": ["r²SCAN single point with band energies, 7 runs (16 atoms, 128 k-points): from 17 s (bands at 50 k-points) to 49 s (bands at 686 k-points) on 16 vCPUs (AMD EPYC), summing to 4.0 min.", "BoltzTraP2, band interpolation and Boltzmann transport, 4 runs (16 atoms, 6 bands): from 2 s (50 irreducible k-points) to 5 s (686 irreducible k-points) on 4 vCPUs (AMD EPYC), summing to 11 s.", "Together these used 64 vCPU-minutes."]}}